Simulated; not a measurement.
{"formula": "Ni5Rh2", "space_group": "C2/c", "property": "magnetocrystalline anisotropy and orbital moments", "method": {"name": "r²SCAN with spin–orbit coupling, in the projected form, by second variation, summed by tetrahedra, without the spins' canting", "program": "dft", "known_error": "On 20 ferromagnetic metals in our tests, given their measured structures and orders, it had the measured easy direction for 16 and the anisotropy constant within a factor of two for 10, but another order can reverse its sign. r²SCAN has no unique form for spins that can tilt. On 60 random magnets with small cells, in the DFT code but with smearing, older PAW data and coarser k-meshes, the spin–orbit part in its multicollinear form, which we trust less, differed from the projected form's by a median of 21%, and had the other sign for 6."}, "notes": ["The anisotropy field is 2K/M, the magnetic hardness is √(K/μ₀M²), and the bound on the energy product is for a coercivity as large as that field.", "The anisotropy is for 0 K, and includes the dipolar energy. We haven't tested the orbital moments against measurements.", "An element's sites are numbered as they come in the structure.", "The remaining notes are on the crystal's structure and ground state.", "r²SCAN can give a metal moments that are too large, or that the real one lacks, and can choose the wrong order."], "caution": "The crystal's structure or ground state is in some doubt; see the notes after the results.", "values": {"anisotropy_constant_MJ_per_m3": 0.28, "anisotropy_energy_meV_per_magnetic_atom": 0.02, "easy_axis": "b", "hard_axis": "[−0.22 0 1]", "direction_is_clear_of_the_k_point_error": true, "anisotropy_field_T": 0.8, "magnetic_hardness_parameter": 0.68, "bound_on_the_energy_product_kJ_per_m3": 152, "spin_magnetisation_T": 0.87, "orbital_moments_μB": {"spins along b": {"Ni1": 0.066, "Ni2": 0.06, "Ni3": 0.063, "Rh": 0.067}, "spins along [403]": {"Ni1": 0.056, "Ni2": 0.058, "Ni3": 0.065, "Rh": 0.067}}}, "structure": {"cell": {"a": 11.301, "b": 4.397, "c": 6.585, "beta": 93.86}, "sites": [["Ni", "4e", 0, 0.1643, 0.25], ["Ni", "8f", 0.1459, 0.1651, 0.9638], ["Ni", "8f", 0.2138, 0.3273, 0.3189], ["Rh", "8f", 0.0759, 0.3273, 0.6056]], "relaxed_in": "r²SCAN", "starting_structure": "a calculated one from the Alexandria database"}, "ground_state": {"method": "r²SCAN", "program": "dft", "energy_above_hull_meV_per_atom": 31, "magnetic_order": "ferromagnetic"}, "notes_on_the_results": {"notes": ["Spin–orbit coupling is added to the collinear state by second variation. In r²SCAN the spin moments within atomic spheres are Ni1 0.92, Ni2 0.93, Ni3 0.91, Rh 0.97 μB. The magnetic atoms are taken to be those of Ni1, Ni2, Ni3 and Rh.", "The easiest direction is b. Spins along [403] cost 0.0203 meV per magnetic atom more, and along [−0.22 0 1], the hardest, 0.0876. The barrier between the first two is K = 0.278 MJ/m³, to within about 0.068 from the k-points and how they are summed.", "In meV per magnetic atom, the energy along [403] less that along b is made of +0.0104 from spin–orbit coupling in second variation with smearing, +0.0099 from removing the smearing and +0.0000 from the dipolar fields between the atoms (without a sample's shape). Half the change in each element's spin–orbit energy is Ni +0.0110, Rh +0.0023. That splits what two elements cause together equally between them, and would add up to the first part if second order were exact. The shares leave out what removing the smearing adds, so they are at best a rough guide to which element causes the anisotropy.", "Orbital moments are means over a site's atoms, projected on orthogonalised (Löwdin) atomic orbitals, in second variation, and positive where parallel to the atom's spin.", "The dipolar part is summed over the spin density of the run without spin–orbit coupling. It leaves out each atom's field on itself, taking an atom to be all the points that lie nearest to it. With touching spheres as the atoms, it would be −0.0001 meV per magnetic atom, in place of +0.0000.", "In its projected form, r²SCAN sees the spin density only along the direction that is being tested, so a tilt of the spins away from that direction has no exchange field. Symmetry lets the spins cant when they lie along some of these directions. The projected form leaves out the energy of that canting, which can exceed the whole anisotropy, and reverse its sign.", "The finest k-mesh has 7,776 points. The directions' energies are summed on it by tetrahedra, which have no smearing but converge more slowly with the k-mesh. The density, the spin and orbital moments and the elements' shares have a Gaussian smearing of 0.1 eV. The PAW data and the cutoff, of 528 eV, are the defaults of the DFT code.", "The remaining notes are on the crystal's structure and ground state.", "The ground state leaves out spin–orbit coupling, which is strong on Rh, and can change or remove the moments, and with them the order and any gap."]}, "run_times": {"this_property": ["r²SCAN single point (14 atoms, 288 k-points, spin-polarised): 50 s on 8 vCPUs (Intel Xeon).", "NumPy and SciPy, dipolar sum over the spin density: 6 s on 8 vCPUs (Intel Xeon).", "r²SCAN single point with force-theorem magnetic anisotropy, continued from the converged state, 2 runs (14 atoms, 288 k-points, spin-polarised): 9.2 min (2,304-point k-mesh for the non-self-consistent bands) and 20 min (7,776-point k-mesh for the non-self-consistent bands) on 8 vCPUs (Intel Xeon).", "Together these used 4.1 vCPU-hours."]}}